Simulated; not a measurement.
{"formula": "BaZrS3", "space_group": "Pnma", "property": "point defect", "of": {"defect": "interstitial S"}, "method": {"name": "r²SCAN+rVV10 supercell at one k-point, searched from several starting structures in PBEsol, corrected for its size, and set against HSE06's band edges", "program": "VASP 6.6.1, with our DFT code for the band edges and the permittivity, and pydefect 0.10.1 for the correction", "known_error": "This sort of defect wasn't checked systematically, but donors' levels deeper than 0.1 eV were 0.4 eV from measured ones on average, and anion vacancies' 0.6 eV; formation energies were 0.5 eV off for Schottky and Frenkel pairs, nearly all in halides, and a like calculation of neutral oxygen vacancies was 0.8 eV off."}, "notes": ["Charges from +4 to −2 were calculated, in a supercell of 60 atoms whose images lie 10.0 Å apart. There, at one mean-value k-point, away from Γ, VASP relaxed 23 defect structures with PBEsol, and then, with r²SCAN+rVV10, the best at each charge that the defect held. A relaxation stops, often at its first step in the second functional, once it is predicted to gain under 4 meV more in the first or 8 meV in the second, and that gain is counted. One that runs out of steps may have up to 50 meV left. The size correction (after Kumagai and Oba) uses a static permittivity of 59 to 66 by axis.", "Each charge's spin was chosen at a k-point that splits degenerate levels, and in PBEsol unless another came close there, so a higher one may be the true one. Only its likeliest places were calculated, so a lower one may have been missed. Only the nearest neighbours are listed, so longer bonds may be left out.", "The remaining notes are on the crystal's structure and ground state.", "The gap in r²SCAN+rVV10 is typically 20 to 30% too narrow, by our tests."], "caution": "Some of these results are doubtful; see the notes after them.", "structure": {"cell": {"a": 7.098, "b": 9.993, "c": 7.011}, "sites": [["Ba", "4c", 0.0467, 0.25, 0.4902], ["Zr", "4a", 0, 0, 0], ["S", "4c", 0.4951, 0.25, 0.5633], ["S", "8d", 0.2105, 0.533, 0.7105]], "relaxed_in": "r²SCAN+rVV10", "starting_structure": "a calculated one from the Materials Project"}, "values": {"host_band_gap_eV": 1.81, "stable_charges": [4, 2, 0], "further_charges_may_be_stable": true, "transition_levels": [{"charges": "+4/+2", "above_valence_band_eV": 0.46, "below_conduction_band_eV": 1.35}, {"charges": "+2/0", "above_valence_band_eV": 0.74, "below_conduction_band_eV": 1.07}], "formation_energy_with_fermi_level_at_valence_band_top_eV": {"+4": -1.44, "+3": -0.96, "+2": -0.53, "+1": 0.49, "0": 0.95, "-1": 3.36, "-2": 5.13}, "formation_energy_with_fermi_level_in_mid_gap_eV": 0.95, "growth_for_these_energies": {"favours_the_defect": "most", "chemical_potentials_from_elements_at_0_K_eV": {"S": -0.08}, "in_equilibrium_with": ["solid BaS₃ from the Materials Project", "solid ZrS₃ from the Materials Project"]}, "opposite_growth": {"chemical_potentials_from_elements_at_0_K_eV": {"S": -2.05}, "in_equilibrium_with": ["solid ZrS (structure by analogy)", "solid Ba₃Zr₂S₆ (structure by analogy)"], "adds_to_formation_energy_eV": 1.97}, "capture_of_a_carrier": {"charge_before": 1, "captures": "hole", "zero_phonon_line_eV": 1.02, "relaxation_energy_eV": 0.89, "mean_phonon_energy_meV": null, "huang_rhys_factor": null, "classical_barrier_to_nonradiative_capture_eV": null, "emission_peak_if_radiative_eV": null, "emission_width_at_300_K_eV": null}}, "ground_state": {"method": "r²SCAN+rVV10", "program": "our DFT code", "energy_above_hull_meV_per_atom": 0, "magnetic_order": "none"}, "notes_on_the_results": {"notes": ["Aligned by the mean electrostatic potential, HSE06's valence-band top lies 0.35 eV below r²SCAN+rVV10's, and its conduction-band bottom 0.13 eV above r²SCAN+rVV10's, whose gap is 1.33 eV with the supercell's settings. Unless it is said below, a deep level stays put while those edges move, so its depth changes by that edge's shift.", "The level (+4/+2) takes more than one electron at once, but there the charge +3 lies 0.02 eV higher, so near that a negative U isn't shown. The level (+2/0) takes more than one electron at once (negative U), and there the charge +1 lies 0.28 eV higher. No negative state was found to be stable in the gap (though the crossing (0/−2) lies only 0.28 eV inside the conduction band).", "At a charge of 0, it has 1 S at 2.09 Å and 1 Zr at 2.46 Å, and one S atom has moved 0.7 Å away from it. At a charge of +2, it has 4 S at 2.25 to 2.50 Å, and one Ba atom has moved 0.8 Å away from it. At a charge of +4, it has 2 S at 2.09 to 2.12 Å and 1 Zr at 2.54 Å, and one S atom has moved 1.4 Å off its site.", "At a charge of −2 it or the atoms near it can rearrange, but the best such structure that was found misses being stable by 0.57 eV where it comes nearest: it has 2 Zr at 2.55 to 2.59 Å, 3 S at 2.79 to 2.99 Å and 2 Ba at 2.92 to 3.01 Å, and one S atom has moved 1.0 Å away from it.", "From its element at 0 K, whatever else that would form, it costs 0.08 eV less.", "At a charge of +1 the defect can capture a hole from the valence-band top, which frees 1.02 eV. The atoms then rearrange, by 23.7 amu^½ Å in mass-weighted distance, and give 0.89 eV to phonons, so the emission peaks at 0.13 eV. Of that relaxation, 0.10 eV is the correction for the cell's size, mostly for the ions' polarisation beyond it. The motion and its forces are only those within the cell. An atom moves by 1.5 Å or more, so that distance is too long if a like site lies nearer. By the forces that set off that motion, the phonons' mean energy is 6 meV, and so the Huang–Rhys factor is 149. That makes the band 0.17 eV wide at half its height in the cold, and 0.51 eV at 300 K. The two states' parabolas cross 0.00 eV up, which is the classical barrier to capture without light. Any error in HSE06's gap passes into these energies. This capture is at the level (+2/+1), 1.02 eV above the valence-band top and 0.79 eV below the conduction-band bottom. That isn't among the levels above, since the state at a charge of +1 misses being stable by 0.28 eV where it comes nearest. In that state, with one unpaired electron and 73% of the atoms' spin on six S, it has 1 S at 2.07 Å, and one S atom has moved 0.7 Å away from it. One pair of parabolas doesn't describe so long a move, so the phonons' energy, the Huang–Rhys factor and the barrier can't be trusted. By these energies so much of what the capture frees goes to phonons that it would hardly give light, so its peak and width are only for information. In our tests in GaN, this method's emission peaks were 0.15 to 0.9 eV too low.", "At a charge of +4 at least one starting structure didn't settle, or rearranged the whole cell, and is left out. The search stops at a charge of +4, though the defect has more electrons to lose. So a level may be missing, and the formation energy too high where the Fermi level is low.", "With the Fermi level less than 0.36 eV above the valence-band top its energy is below zero, so it would form until it had pushed the Fermi level back."]}, "run_times": {"this_property": ["Our DFT code, r²SCAN single point, 2 runs (20 atoms): 14 s (24 k-points) and 29 s (90 k-points) on 4 vCPUs (Intel Xeon 6975P-C).", "Our DFT code, r²SCAN single point with band energies, 4 runs (20 atoms): from 12 s (32 k-points, bands at 4 k-points) to 36 s (24 k-points, bands at 57 k-points) on 4 vCPUs, summing to 1.8 min.", "Our DFT code, HSE06 single point with band energies (20 atoms, 32 k-points, bands at 4 k-points): 2.2 min on 32 vCPUs (AMD EPYC).", "Our DFT code, r²SCAN DFPT Γ-point phonons, permittivity and Born charges with their ground state (20 atoms, 72 k-points, further k-points of its own for the field's response): 2.7 min on 16 vCPUs (AMD EPYC).", "pydefect, finite-size charge corrections, 26 runs: 2 to 4 s each on 4 vCPUs (AMD EPYC), summing to 77 s.", "Its runs, timed or not, include those on the perfect crystal, and any on an element, but not those behind its hull of competing phases."]}}